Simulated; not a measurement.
{"formula": "C16H20NiO10", "space_group": "P-1", "property": "band gap and magnetic moments under pressure", "method": {"name": "r²SCAN+rVV10, from cells of slightly less and more volume with the shape and atoms relaxed, at 0 K", "program": "dft", "known_error": "In our tests of r²SCAN on nine mostly stiff crystals without moments, the gap's dE/d ln V was on average 1.0 eV from the measured one and its dE/dP 7 meV per GPa, though a soft crystal's error per GPa can be many times that, and those tests say nothing of a magnet's slopes."}, "notes": ["Its molecules, chains or layers are only weakly bound to one another, so the modulus, and any slope per GPa, is rough.", "The remaining notes are on the crystal's structure and ground state.", "Without a U, the gap in r²SCAN+rVV10 of a compound with moments on an open d shell can be several times too narrow.", "r²SCAN+rVV10 can choose the wrong magnetic order, or give one to a crystal that really has none."], "caution": "Some of these results are doubtful; see the notes after them.", "values": {"gap_slope_with_pressure_meV_per_GPa": -81.7, "gap_slope_with_log_volume_eV": 1.52, "least_direct_gap_slope_with_log_volume_eV": null, "log_moment_slope_with_log_volume": null, "hydrostatic_bulk_modulus_GPa": 18.6}, "structure": {"cell": {"a": 4.836, "b": 5.519, "c": 14.979, "alpha": 86.72, "beta": 82.6, "gamma": 85.11}, "sites": [["Ni", "1a", 0, 0, 0], ["H", "2i", 0.0593, 0.6736, 0.4024], ["H", "2i", 0.087, 0.3101, 0.302], ["H", "2i", 0.258, 0.6335, 0.944], ["H", "2i", 0.227, 0.2747, 0.7204], ["H", "2i", 0.2275, 0.3009, 0.8791], ["H", "2i", 0.2821, 0.63, 0.5026], ["H", "2i", 0.346, 0.4603, 0.2283], ["H", "2i", 0.4373, 0.7216, 1.0176], ["H", "2i", 0.4438, 0.0657, 0.876], ["H", "2i", 0.437, 0.4217, 0.3749], ["C", "2i", 0.0768, 0.161, 0.6019], ["C", "2i", 0.0856, 0.9839, 0.5377], ["C", "2i", 0.0755, 0.2662, 0.1619], ["C", "2i", 0.239, 0.1342, 0.6719], ["C", "2i", 0.2356, 0.2933, 0.2407], ["C", "2i", 0.2663, 0.7756, 0.5489], ["C", "2i", 0.4191, 0.9252, 0.6807], ["C", "2i", 0.4306, 0.7448, 0.6188], ["O", "2i", 0.1423, 0.5943, 0.8421], ["O", "2i", 0.1732, 0.1072, 0.1068], ["O", "2i", 0.2506, 0.6862, 0.0062], ["O", "2i", 0.3089, 0.1659, 0.9154], ["O", "2i", 0.4282, 0.0868, 0.2489]], "relaxed_in": "r²SCAN+rVV10", "starting_structure": "a measured one from the Crystallography Open Database"}, "ground_state": {"method": "r²SCAN+rVV10", "program": "dft", "energy_above_hull_meV_per_atom": 151, "band_gap_eV": 2.86, "magnetic_order": "ferromagnetic", "kind_of_order_is_decided_in_this_method": false}, "notes_on_the_results": {"notes": ["With 2% less and more volume (steps of 0.02 in ln V), and the shape and atoms relaxed, in the same magnetic order, the pressure changes by +0.40 and −0.34 GPa, which is a bulk modulus of 18.6 GPa. Each 1% of volume changes a by 0.23%, b by 0.61% and c by 0.17%, and the angles too.", "The r²SCAN+rVV10 gap changes by −30 meV when squeezed and by +31 meV when stretched, so dE/d ln V is 1.52 eV and dE/dP is −81.7 meV per GPa.", "The least direct gap changes by +12 meV when squeezed and by −26 meV when stretched. Those make no single slope. The squeezed side alone gives a dE/d ln V of −0.61 eV and the stretched side −1.28, and neither counts as a result.", "The moments are too weak for a slope, at 0.045 μB per atom. From the squeezed cell to the stretched one, the integral of the spin density's size is 0.045, 0.045 and 0.045 μB per atom.", "The remaining notes are on the crystal's structure and ground state.", "Its volume ends 6% smaller than in the measured structure from which it began. The calculation leaves out thermal and zero-point expansion.", "The magnetic order is undecided, since the lowest states are too close to rank with confidence."]}, "run_times": {"this_property": ["r²SCAN+rVV10 relaxation in a fixed cell, 11 runs (47 atoms, 112 k-points, spin-polarised): from 42 s (1 step) to 2.7 min (10 steps) on 16 vCPUs (AMD EPYC), summing to 21 min.", "r²SCAN+rVV10 single point with band energies, 3 runs (47 atoms, 112 k-points, bands at 49 k-points, spin-polarised): 38 to 44 s each on 16 vCPUs (AMD EPYC), summing to 2.1 min.", "Together these used 6.2 vCPU-hours."]}}